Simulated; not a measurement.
{"formula": "Sr8AsP5", "space_group": "I-4", "property": "optical response and colour of a metal", "method": {"name": "r²SCAN+rVV10", "program": "dft", "known_error": "In our tests on 21 metals, its reflectance near 633 nm missed the measured one by 4 percentage points in the median, but by 19 to 28 in copper, TiN and AuAl₂, and in an earlier test by 38 in VN."}, "notes": ["The spectrum is that of independent particles, without local fields or spin–orbit coupling. The free electrons' damping isn't calculated, but taken as 0.1 eV. The transitions between bands are smeared by 0.1 eV, and their lifetimes, which would smooth peaks and dips, are left out.", "A reflectance is a flat surface's at normal incidence, and the colour is that of its mirror reflection in daylight. They and ε are means over polarisations. The film is free-standing and has that mean ε, and the sunlight is AM1.5G. The sphere is far smaller than the wavelength, and a value for a range is a mean over photon energy.", "The lowest plasmon is taken as the first energy at which ε₁ rises through zero with an ε₂ under 2, or under 5 if that zero is sharp. The strongest peak of energy loss can lie far higher."], "structure": {"cell": {"a": 9.256, "c": 9.233}, "sites": [["Sr", "8g", 0.0693, 0.1821, 0.3073], ["Sr", "8g", 0.0709, 0.3233, 0.944], ["As", "2a", 0, 0, 0], ["P", "2c", 0, 0.5, 0.25], ["P", "8g", 0.1256, 0.2505, 0.6257]], "relaxed_in": "r²SCAN+rVV10", "starting_structure": "a calculated one from the Alexandria database"}, "values": {"unscreened_plasma_energy_of_free_electrons_eV": 1.65, "polarisation_of_plasmon_and_onset": "none, as they are those of the mean ε", "lowest_plasmon_eV": 1.38, "interband_onset_eV": null, "width_of_clear_window_above_plasmon_eV": 0.0, "reflectance_percent": {"450 nm": 33, "550 nm": 20, "633 nm": 15, "650 nm": 14}, "permittivity_at_633_nm": {"ε1": 5.1, "ε2": 0.25}, "interband_ε2": {"0.5 eV": 23, "0.75 eV": 9.8, "1 eV": 7.3, "1.25 eV": 2.9, "1.5 eV": 0.72, "2 eV": 0.22, "3 eV": 9.9, "5 eV": 7.8}, "colour_CIELAB": {"L*": 52, "a*": 1, "b*": -20, "C*": 20}, "sunlight_absorbed_by_an_opaque_piece_percent": 72, "daylight_through_a_10_nm_film_percent": 88, "width_of_hyperbolic_range_eV": 0.0, "absorption_of_a_small_sphere_in_water_um2_per_um3": {"400 to 700 nm": 3.1, "700 to 1350 nm": 14}, "mean_interband_ε2_from_800_to_2500_nm": 6.7}, "ground_state": {"method": "r²SCAN+rVV10", "program": "dft", "energy_above_hull_meV_per_atom": 57, "magnetic_order": "none"}, "notes_on_the_results": {"notes": ["With the transitions between bands, the lowest plasmon lies at 1.38 eV, where the mean ε₁ rises through zero and ε₂, with the free electrons' part, is 1.6. By axis, the lowest plasmons are: 1.37 eV across c and 1.39 eV along c.", "Up to 8 eV, the mean ε₂ of the transitions between bands has local peaks of 10 at 3.1 eV and 9.2 at 5.3 eV. It is already over 1 at 0.3 eV, the lowest energy that is looked at, so no onset is given. But it falls under 1 higher up. Counting only energies below 5 eV, it stays there longest from 1.44 eV, and that stretch ends at 2.61 eV. It is over 1 at the plasmon, so no clear window, in which it would stay under 1, opens there.", "Between 0.5 and 5 eV, a small sphere of it in water absorbs with its most prominent peak at 1.20 eV, where its cross-section for each volume is 29 μm² per μm³ and ε is −1.7 + 3.5i. The sphere's plasmon needs ε₁ near −3.5 and a small ε₂.", "The remaining notes are on the crystal's structure and ground state.", "The ground state's Fermi level lies about 0.5 eV below a gap of about 2.0 eV, with 2 holes between them for every 14 atoms."]}, "run_times": {"this_property": ["r²SCAN+rVV10 single point with independent-particle optics (14 atoms, 192 k-points, 209 bands, k·p interpolation between the k-points): 69 s on 16 vCPUs (AMD EPYC)."]}}